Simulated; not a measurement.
{"formula": "Sc2AuAl3", "space_group": "R-3m", "property": "relaxed structure and formation energy", "method": {"name": "r²SCAN", "program": "our DFT code", "known_error": "On alloys and other crystals with few anions or none in our tests, it missed measured formation enthalpies by 0.05 eV per atom and volumes by 1.5% on average. Its competing phases and elements may have used any of our builds. Put on one zero, their energies agreed within 0.13 meV per atom in nine of ten, but about one magnetic run in fifty ended in another state."}, "notes": ["A learned potential took the relaxation's first steps, and DFT finished it. No distortion of lower symmetry was looked for, except any that an order of spins or orbitals brings, so the crystal may be unstable against one.", "The values with spin–orbit coupling rest on a further run, with no atom moved and the spins started along c. All the others leave it out. In our tests on six compounds, our DFT code and VASP differed by 0.01 eV per atom on average in the coupling's effect on the formation energy.", "The hull is built from a list of measured and predicted phases of these elements, in the same method. Most of those were relaxed by a learned potential and then loosely by DFT, which in a few left the potential's cell as it was.", "In our tests the cohesive energies of 22 transition metals missed by 0.4 eV per atom on average, and a compound carries its elements' errors in proportion.", "The states at the Fermi level are averaged over about 0.1 eV.", "The formation energy is relative to hcp Sc (ferromagnetic in r²SCAN, unlike the real metal; the moments lower that metal by about 40 meV per Sc atom), fcc Au and fcc Al."], "caution": "Some of these results are doubtful; see the notes after them.", "values": {"formation_energy_eV_per_atom": -0.659, "energy_above_hull_meV_per_atom": 19, "cohesive_energy_eV_per_atom": 4.37, "band_gap_eV": 0.0, "states_at_fermi_level_per_eV_per_atom": 0.61, "unenhanced_sommerfeld_coefficient_mJ_per_K2_per_mol_of_atoms": 1.44, "density_g_per_cm3": 5.7, "volume_Å3_per_atom": 17.87, "magnetic_order": "ferromagnetic", "kind_of_order_is_decided_in_this_method": false, "net_moment_μB_per_formula_unit": 0.51, "formation_energy_with_spin_orbit_eV_per_atom": -0.675, "band_gap_with_spin_orbit_eV": 0.0, "dimensions_of_bonding": 3, "is_polar": false, "nearest_neighbours_Å": {"Au–Al": 2.65, "Sc–Al": 3.11}, "neighbours": {"Sc": "9 Al (3 at 3.11 and 6 at 3.12 Å), 3 Au at 3.15 Å and 4 Sc (1 at 3.20 and 3 at 3.29 Å)", "Au": "6 Al at 2.65 Å and 6 Sc at 3.15 Å [icosahedron]", "Al": "2 Au at 2.65 Å, 4 Al at 2.68 Å and 6 Sc (2 at 3.11 and 4 at 3.12 Å) [icosahedron]"}, "lowest_mixture_of_other_formulas": [{"formula": "ScAl2", "space_group": "Fd-3m", "share_of_atoms": 0.5, "formation_energy_eV_per_atom": -0.53, "structure_is_from": "the Materials Project"}, {"formula": "ScAuAl", "space_group": "P-62c", "share_of_atoms": 0.5, "formation_energy_eV_per_atom": -0.824, "structure_is_from": "the Materials Project"}], "energy_above_that_mixture_meV_per_atom": 19}, "structure": {"cell": {"a": 5.366, "c": 12.899}, "sites": [["Sc", "6c", 0, 0, 0.3758], ["Au", "3a", 0, 0, 0], ["Al", "9d", 0.5, 0, 0.5]], "relaxed_in": "r²SCAN", "before_relaxation": {"source": "a calculated one from the Alexandria database", "space_group": "R-3m", "cell": {"a": 5.39, "c": 12.984}, "sites": [["Sc", "6c", 0, 0, 0.3757], ["Au", "3a", 0, 0, 0], ["Al", "9d", 0.5, 0, 0.5]]}}, "notes_on_the_results": {"notes": ["Another structure of this formula, one from Alexandria in space group P6_3/mmc, lies 2 meV per atom above the crystal, which counts as a tie, and has nearly the same volume.", "The magnetic order is undecided, since the lowest states are too close to rank with confidence. DFT often gives a metal weak moments that the real one lacks, so this one's may not be real.", "Its states at the Fermi level have no value with spin–orbit coupling, since the ground state and the further runs with it and without it don't all have the same net moment, which may or may not be the coupling's doing."]}, "run_times": {"relaxation_and_ground_state": ["The learned potential PET-MAD, first guess at the structure, which DFT may not use (6 atoms): 14 s on 4 vCPUs (Intel Xeon).", "Our DFT code, r²SCAN single point, 10 runs: from 4 s (6 atoms, 7×7×7 k-mesh, light settings) to 38 s (12 atoms, 200 k-points, spin-polarised, light settings) on 4 vCPUs (AMD EPYC), summing to 2.2 min.", "Our DFT code, r²SCAN single point, 5 runs (12 atoms, spin-polarised): from 10 s to 24 s (both of those: 216 k-points, light settings) on 16 vCPUs (AMD EPYC), summing to 93 s.", "Our DFT code, r²SCAN relaxation (6 atoms, 7×7×7 k-mesh, 5 steps): 10 s on 4 vCPUs (AMD EPYC).", "Our DFT code, r²SCAN single point with band energies (6 atoms, 1,024 k-points, bands at 209 k-points, spin-polarised): 13 s on 16 vCPUs (AMD EPYC).", "Our DFT code, r²SCAN single point with density of states, 2 runs (6 atoms, 6×6×6 k-mesh, 12×12×12 k-mesh for the density of states, spin-polarised): 11 s each on 16 vCPUs (AMD EPYC).", "Our DFT code, r²SCAN+SOC single point with density of states (6 atoms, 6×6×6 k-mesh, 12×12×12 k-mesh for the density of states): 24 s on 16 vCPUs (AMD EPYC).", "Together these used 51 vCPU-minutes."]}}